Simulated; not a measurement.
{"formula": "LiBaHoS3", "space_group": "Cmcm", "property": "relaxed structure and formation energy", "method": {"name": "r²SCAN", "program": "our DFT code", "known_error": "On compounds of trivalent lanthanides with 4f in the core in our tests, it missed measured volumes by 1.5% and five formation enthalpies by 0.1 eV per atom on average. Its competing phases and elements may have used any of our builds. Put on one zero, their energies agreed within 0.13 meV per atom in nine of ten, but about one magnetic run in fifty ended in another state."}, "notes": ["A learned potential took the relaxation's first steps, and DFT finished it. No distortion of lower symmetry was looked for, except any that an order of spins or orbitals brings, so the crystal may be unstable against one.", "The hull is built from a list of measured and predicted phases of these elements, in the same method. Most of those were relaxed by a learned potential and then loosely by DFT, which in a few left the potential's cell as it was.", "A label such as S1 counts that element's sites, in the structure's order.", "Ho is calculated as trivalent, with its 4f electrons held in the core, so their moment and levels are left out. Its PAW file is pslibrary's, regenerated with an added f projector that was set by agreement with VASP.", "Holding 4f in the core leaves false steps in formation energy from one lanthanide to the next. The energy above the hull mostly cancels these steps. A frozen 4f shell overstates the lanthanides' contraction. In our r²SCAN tests against measured cells, insulators' volumes were typically 2% too large with Pr or Nd and 1 to 2% too small with Dy to Tm, against 0.5% too large with Y, La or Lu.", "The gap in r²SCAN is usually too narrow, but the 4f levels that are left out, above all Pr's and Tb's, can really lie inside a wide gap, and make the real one narrower still."], "values": {"formation_energy_eV_per_atom": -2.261, "energy_above_hull_meV_per_atom": 0, "band_gap_eV": 2.21, "gap_is_direct": false, "least_direct_gap_eV": 2.38, "density_g_per_cm3": 4.78, "volume_Å3_per_atom": 23.47, "magnetic_order_without_4f_moments": "none", "dimensions_of_bonding": 3, "is_polar": false, "nearest_neighbours_Å": {"Li–S": 2.37, "Ho–S": 2.71, "Ba–S": 3.16}, "neighbours": {"Li": "4 S (2 at 2.37 and 2 at 2.41 Å) [LiS₄ tetrahedron, angles 108 to 116°]", "Ba": "8 S (2 at 3.16, 4 at 3.29 and 2 at 3.53 Å)", "Ho": "6 S (2 at 2.71 and 4 at 2.76 Å) [HoS₆ octahedron, angles 85 to 95°]", "S1": "2 Li at 2.41 Å (116° apart), 2 Ho at 2.71 Å and 2 Ba at 3.16 Å", "S2": "1 Li at 2.37 Å, 2 Ho at 2.76 Å and 3 Ba (2 at 3.29 and 1 at 3.53 Å)"}, "shortest_distances_of_other_pairs_Å": {"Li–Ho": 3.3, "Li–Ba": 3.67}, "lowest_mixture_of_other_formulas": [{"formula": "BaHo2S4", "space_group": "Pnma", "share_of_atoms": 0.583, "formation_energy_eV_per_atom": -2.492, "structure_is_from": "the Materials Project"}, {"formula": "Li2S", "space_group": "Fm-3m", "share_of_atoms": 0.25, "formation_energy_eV_per_atom": -1.511, "structure_is_from": "the Materials Project"}, {"formula": "BaS", "space_group": "Fm-3m", "share_of_atoms": 0.167, "formation_energy_eV_per_atom": -2.428, "structure_is_from": "the Materials Project"}], "energy_above_that_mixture_meV_per_atom": -25}, "structure": {"cell": {"a": 4.076, "b": 13.5, "c": 10.237}, "sites": [["Li", "4c", 0, 0.4705, 0.25], ["Ba", "4c", 0, 0.7446, 0.25], ["Ho", "4a", 0, 0, 0], ["S", "4c", 0, 0.0653, 0.25], ["S", "8f", 0, 0.3704, 0.0599]], "relaxed_in": "r²SCAN", "before_relaxation": {"source": "a calculated one from the Open Quantum Materials Database", "space_group": "Pnma", "cell": {"a": 10.265, "b": 4.088, "c": 13.531}, "sites": [["Li", "4c", 0.2464, 0.25, 0.2207], ["Ba", "4c", 0.2519, 0.25, 0.4949], ["Ho", "4c", 0.0034, 0.25, 0.7497], ["S", "4c", 0.0563, 0.25, 0.1202], ["S", "4c", 0.2532, 0.25, 0.8156], ["S", "4c", 0.4369, 0.25, 0.12]]}}, "notes_on_the_results": {"notes": ["The crystal's relaxation began in space group Pnma with 24 atoms in the primitive cell, and ended within 0.03 Å of the higher symmetry of space group Cmcm.", "Through its 4 S, Li shares edges with 3 Ba and 4 Ho, and corners with 2 Li (Li–S–Li 116°) and 4 Ba. Through its 8 S, Ba shares faces with 2 Ba, edges with 3 Li, 4 Ba and 6 Ho, and corners with 4 Li and 4 Ho. Through its 6 S, Ho shares edges with 4 Li, 6 Ba and 2 Ho, and corners with 4 Ba and 2 Ho (Ho–S–Ho 142°).", "The formation energy is relative to bcc Li, bcc Ba, hcp Ho (taken without spin, though weak 5d moments would lower that metal by about 20 meV per atom in r²SCAN with 4f frozen) and orthorhombic S₈.", "Another structure of this formula, one from OQMD in space group Pnma, is level with the crystal, and has nearly the same volume.", "No moments survive from a start with parallel spins.", "The band gap is indirect, from Γ to the zone-boundary point k = (0, 1, 0). The least direct gap lies at the zone-boundary point k = (0, 1, 0). Here k is in the reciprocal axes of the conventional cell."]}, "run_times": {"relaxation_and_ground_state": ["The learned potential PET-OMat, first guess at the structure, which DFT may not use (24 atoms): 11 s on 4 vCPUs (AMD EPYC).", "Our DFT code, r²SCAN single point, 3 runs: from 25 s (12 atoms, 144 k-points) to 59 s (24 atoms, 20 k-points, spin-polarised) on 4 vCPUs (Intel Xeon), summing to 1.9 min.", "Our DFT code, r²SCAN relaxation, 2 runs (24 atoms): 14 s (20 k-points, 6 steps) and 29 s (72 k-points, 2 steps) on 16 vCPUs (Intel Xeon).", "Our DFT code, r²SCAN relaxation (12 atoms, 48 k-points, 2 steps): 19 s on 4 vCPUs (Intel Xeon).", "Our DFT code, r²SCAN single point with band energies (12 atoms, 48 k-points, bands at 66 k-points): 12 s on 16 vCPUs (Intel Xeon).", "Our DFT code, r²SCAN single point with band energies, 2 runs (12 atoms, 48 k-points): 20 s (bands at 7 k-points) and 27 s (bands at 22 k-points) on 4 vCPUs (Intel Xeon).", "Together these used 27 vCPU-minutes."]}}